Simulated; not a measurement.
{"formula": "C9H20Cl2N2O5Pt", "space_group": "P-1", "property": "refractive index and optical absorption", "method": {"name": "r²SCAN+rVV10 by independent particles, moved to HSE06's gap, without excitons, local fields, phonons or spin–orbit coupling", "program": "dft", "known_error": "In our tests on three crystals of molecules or rare-gas atoms the refractive index was 6 to 9% too high, partly because their relaxed cells are denser than the measured ones."}, "notes": ["If p, d or f levels of Pt form a band edge, spin–orbit coupling mixes them, which can brighten a weak or forbidden transition, though not one that parity forbids, and can shrink the spread between polarisations.", "If this gap lies between the filled and the empty d levels of Pt, excitations within that shell can absorb light far below it.", "The onsets rest on HSE06's gap, which is too narrow in such crystals, and leave out excitons, which lower a real edge and so take back much of that error, or reverse it. In our two tests, that gap lay 0.3 and 0.4 eV above the measured edge of absorption.", "Coordinates of k are in the reciprocal axes of the conventional cell.", "The remaining notes are on the crystal's structure and ground state.", "In a crystal of molecules, the gap in r²SCAN+rVV10 was typically 35 to 45% narrower than by G₀W₀ in our tests."], "structure": {"cell": {"a": 8.04, "b": 8.316, "c": 10.897, "alpha": 89.02, "beta": 79.42, "gamma": 83.83}, "sites": [["N", "2i", 0.0235, 0.3763, 0.3375], ["N", "2i", 0.2841, 0.1301, 0.3538], ["H", "2i", -0.0115, 0.6047, 0.755], ["H", "2i", 0.0499, 0.535, 0.6036], ["H", "2i", 0.0436, 0.7886, 0.5203], ["H", "2i", 0.0991, 0.9678, 0.3474], ["H", "2i", 0.0885, 0.8552, 0.9583], ["H", "2i", 0.1086, 0.357, 0.8572], ["H", "2i", 0.1361, 0.0976, 0.2177], ["H", "2i", 0.1393, 0.808, 0.6528], ["H", "2i", 0.1803, 0.1305, 0.5482], ["H", "2i", 0.2272, 0.8427, 0.0702], ["H", "2i", 0.3029, 0.9473, 0.4867], ["H", "2i", 0.3096, 0.7979, 0.9088], ["H", "2i", 0.2917, 0.305, 0.745], ["H", "2i", 0.3123, 0.4575, 0.5395], ["H", "2i", 0.3725, 0.4691, 0.9011], ["H", "2i", 0.403, 0.1239, 0.5101], ["H", "2i", 0.417, 0.9116, 0.28], ["H", "2i", 0.4261, 0.0779, 0.1735], ["H", "2i", 0.4621, 0.2736, 0.9257], ["H", "2i", 0.453, 0.9306, 0.7048], ["Pt", "2i", 0.2767, 0.3829, 0.332], ["C", "2i", 0.0221, 0.7862, 0.622], ["C", "2i", 0.1207, 0.0915, 0.3192], ["C", "2i", 0.2019, 0.1124, 0.8557], ["C", "2i", 0.215, 0.8727, 0.9745], ["C", "2i", 0.2342, 0.287, 0.8426], ["C", "2i", 0.2473, 0.3603, 0.0637], ["C", "2i", 0.292, 0.0795, 0.4839], ["C", "2i", 0.3406, 0.3476, 0.93], ["C", "2i", 0.4291, 0.0411, 0.2694], ["O", "2i", 0.0906, 0.3786, 0.0888], ["O", "2i", 0.1418, 0.0411, 0.7808], ["O", "2i", 0.2158, 0.4126, 0.516], ["O", "2i", 0.2452, 0.041, 0.9585], ["O", "2i", 0.35, 0.3507, 0.1434], ["Cl", "2i", 0.2438, 0.6608, 0.3031], ["Cl", "2i", 0.4328, 0.6206, 0.6602]], "relaxed_in": "r²SCAN+rVV10", "starting_structure": "a measured one from the Crystallography Open Database"}, "values": {"refractive_index_at_long_wavelengths": 1.72, "electronic_permittivity": 2.95, "refractive_index_at_589_nm": 1.75, "refractive_index_at_589_nm_by_polarisation": {"at 44° from c": 1.71, "at 52° from c": 1.76, "at 33° from b": 1.77}, "birefringence_at_long_wavelengths": 0.051, "birefringence_at_589_nm": 0.057, "abbe_number": 34, "onset_of_direct_absorption_at_1_per_μm_eV": 4.26, "onset_above_band_gap_eV": 0.16, "onset_of_direct_absorption_at_10_per_μm_eV": 5.28, "direct_absorption_at_589_nm_per_μm": 0, "efficiency_of_an_ideal_solar_cell_0.5_μm_thick_by_direct_absorption_percent": 0.0}, "ground_state": {"method": "r²SCAN+rVV10", "program": "dft", "energy_above_hull_meV_per_atom": 196, "magnetic_order": "none"}, "notes_on_the_results": {"notes": ["Every transition is moved up by 1.31 eV, which makes the least direct gap 4.13 eV, as in HSE06. The band gap in HSE06 is 4.10 eV, and without phonons nothing is absorbed between the two.", "The transition across r²SCAN+rVV10's least direct gap, at the zone-boundary point k = (0, 0.5, 0), is weak: its Kane energy 2|p|²/m is 0.02 eV, as a mean over polarisations. The first transition at that point whose mean Kane energy is 1 eV or more lies 1.74 eV higher.", "Some polarisation reaches 1 per μm at 4.17 eV, and at 4.80 eV all of them do, a spread of 0.63 eV. The first polarisation lies at 48° from a and the last at 32° from c, 32° apart.", "Up to 11 eV, the mean ε₂, smoothed by 0.1 eV, has peaks of 3.5 at 6.4 eV, 1.9 at 8.2 eV and 1.5 at 9.3 eV."]}, "run_times": {"this_property": ["HSE06 single point with band energies (78 atoms, 12 k-points, bands at 6 k-points): 55 s on 32 vCPUs (Intel Xeon).", "r²SCAN+rVV10 single point with independent-particle optics (78 atoms, 24 k-points, 12-point k-mesh for the optics, 317 bands, k·p interpolation between the k-points): 41 s on 16 vCPUs (AMD EPYC).", "r²SCAN+rVV10 single point with independent-particle optics (78 atoms, 24 k-points, 1 k-point for the optics, 117 empty bands): 26 s on 16 vCPUs (AMD EPYC).", "Together these used 47 vCPU-minutes."]}}